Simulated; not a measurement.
{"formula": "Na3MoO3F3", "space_group": "R3", "property": "large polarons", "method": {"name": "r²SCAN, by Fröhlich's model and Feynman's solution of it, from the band masses, the Born charges and the vibrations at Γ", "program": "dft", "known_error": "In our tests on six simple semiconductors and halides, the electrons' coupling lay within 20% of the value that follows from measurements in five (listed by Devreese, arXiv:cond-mat/0004497) and was half of it in CuCl (whose measured phonon we took from memory), and holes, edges of d or f bands and compounds of Pb, Bi or Po weren't tested."}, "notes": ["Masses are in electron masses, at the polar phonons' energy from each band edge, and α is the Fröhlich coupling. The model leaves out short-range forces, which can trap a carrier whatever its α.", "Here k is in the reciprocal vectors of the cell that is given.", "The remaining notes are on the crystal's structure and ground state.", "In a wide-gap oxide of Ti, V, Nb, Ta, Mo or W, the gap in r²SCAN is typically 0 to 15% below the measured edge of absorption, by our tests."], "caution": "Some of these results are doubtful; see the notes after them.", "values": {"electron_frohlich_coupling": 7.32, "electron_polaron_binding_meV": null, "electron_polaron_mass_m_e": null, "hole_frohlich_coupling": 15.4, "hole_polaron_binding_meV": null, "hole_polaron_mass_m_e": null, "mean_longitudinal_polar_phonon_meV": 52}, "structure": {"cell": {"a": 5.591, "c": 14.544}, "sites": [["Na", "3a", 0, 0, 0], ["Na", "3a", 0, 0, 0.2187], ["Na", "3a", 0, 0, 0.502], ["Mo", "3a", 0, 0, 0.7279], ["O", "9b", 0.029, 0.4064, 0.4448], ["F", "9b", 0.0796, 0.6916, 0.291]], "relaxed_in": "r²SCAN", "starting_structure": "a measured one from the Crystallography Open Database"}, "ground_state": {"method": "r²SCAN", "program": "dft", "energy_above_hull_meV_per_atom": 0, "magnetic_order": "none"}, "notes_on_the_results": {"notes": ["ε∞ is 2.44 and ε₀ is 6.01, and 1/ε∞ − 1/ε₀, as a mean over directions, is 0.243. The longitudinal polar modes that screen most lie between 31 and 113 meV. One mean stands for them only roughly.", "Electrons, at the zone-boundary point k = (0, 0, 1.5): the conductivity mass is 3.1, and α uses ⟨√m⟩² = 3.1. Summed over the polar modes, α is 7.32, and with a mean phonon of 51 meV the length √(ħ/2mω) is 4.9 Å. The polaron is bound by 441 meV, and its mass is 64. The polaron's binding and mass count as no value, since so strongly coupled a carrier may well trap itself and hop, which a large polaron's model doesn't describe.", "Holes, at a point near k = (0.31, 0.34, 0.6): the conductivity mass is 9.7, and α uses ⟨√m⟩² = 13. Summed over the polar modes, α is 15.43, and with a mean phonon of 51 meV the length √(ħ/2mω) is 2.4 Å. The polaron is bound by 1420 meV, and its mass is 20000. With the band's anisotropy, the coupling is taken to add to the polaron's mass as α = 18.62 would in a round band. By direction and band, the masses run from about 6.4 to 140 or more, so one mass stands for them only roughly. The polaron's binding and mass count as no value, since so strongly coupled a carrier may well trap itself and hop, which a large polaron's model doesn't describe."]}, "run_times": {"this_property": ["r²SCAN DFPT Γ-point phonons, permittivity and Born charges with their ground state (10 atoms, 4×4×4 k-mesh, further k-points of its own for the field's response): 13 s on 16 vCPUs (AMD EPYC).", "r²SCAN single point with band energies, 2 runs (10 atoms, 4×4×4 k-mesh): 4 s (bands at 1 k-point) and 12 s (bands at 77 k-points) on 4 vCPUs (AMD EPYC).", "r²SCAN single point with band energies (10 atoms, 4×4×4 k-mesh, bands at 393 k-points): 12 s on 16 vCPUs (AMD EPYC).", "Together these used 7.7 vCPU-minutes."]}}